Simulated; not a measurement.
{"material": "amorphous Zn₀.₈La₀.₂O₁.₁ on monolayer MoSe₂", "family": "amorphous insulators on monolayer channels", "design": {"channel": "MoSe2", "host": "Zn", "guest": "La", "share": 0.2, "nitrogen": 0}, "what": "one periodic stack of amorphous Zn₀.₈La₀.₂O₁.₁ and monolayer MoSe₂, with two interfaces", "formula": "La14Mo12Zn56H8O81Se24", "method": "A stack is periodic, with one perfect trigonal prismatic sheet of 12 formula units between the two faces of a film of the insulator. The film was melted and quenched alone by the learned potential PET-MAD, with every mass set to 25 u, and four hydrogens on each face, which extra anions balance (two H₂O in an oxide). Restraints kept it within 21 Å, the anions apart, and each hydrogen on an anion near its face. That potential, with D3's dispersion, laid the sheet on the film and set the stack's height. Then r²SCAN+rVV10 relaxed its atoms for up to about eight steps at Γ, and r²SCAN at one other k-point lined up the sheet and the film's middle by the potentials at their atoms. The insulator's edges are medians over 6 cells of the glass alone, which PET-MAD quenched and r²SCAN relaxed. They are from PBE0 with 1/ε∞ of exact exchange, in one snapshot of PET-MAD's zero-point and 300 K vibrations. The sheet is cut from the 2H crystal, as r²SCAN+rVV10 relaxes that. Its edges are the free sheet's in HSE06, each moved as spin–orbit coupling moves r²SCAN's. The code is our DFT code, but for the crystal, the spin–orbit shifts and the glass's ε∞, which are VASP's.", "check_against_measurements": {"summary": "This method failed its check, against 20 barriers for holes by photoemission on MoS₂ and WS₂ of one or more layers. A change of insulator was 1.31 eV off (root mean square), where 0.5 was allowed and predicting no change gives 1.28. The values were 1.0 eV off, and the worst, one each of TiO₂ and ZnO, 2.5 eV. Three changes of channel on silica were 0.95 eV off, against 0.57. Six conduction edges by internal photoemission were from 0.4 eV too low to 1.4 eV too high. These figures are from before hydrogen was tethered to the anions in the melt. The channel's gap, which the barrier for electrons subtracts, is unchecked, as are the density, the permittivity and the bonds.", "properties": {}}, "caveats": ["The barriers rest on the dipoles of the film's faces, which the potential and the assumed amount of hydrogen set, and the standard errors leave that out. The potential feels no long-range field, and nothing keeps a film unpolarised. So a stack's barriers are for the film's middle, between faces whose own can differ by 2 eV. An insulator that is grown on a sheet may meet it quite differently, and its screening of the sheet's gap isn't included.", "A stack has a gap if r²SCAN gives it over 0.3 eV at its one k-point. The others are averaged in, and the mean is unsound if they are the majority.", "By our own rule, a cell is partly crystallised if its cations' strongest Bragg peak is over half a perfect crystal's. Glassy ones have 0.15 to 0.4 of it, and some lie between.", "The hybrid's gaps of these glasses can miss those of real films by about 2 eV either way. Silica's is 9.9 eV against a measured 8.9 (Afanas'ev and Stesmans, 2000).", "The quick quench leaves defects in some films, such as molecules of water, or silicon with under four anions."], "this_stack": {"electron_barrier_ev": 1.448, "hole_barrier_ev": 0.391, "r2scan_gap_at_one_k_point_ev": 0.994}, "mean_of_all_stacks": {"electron_barrier_ev": 1.01, "hole_barrier_ev": 0.829, "percent_with_a_gap": 100.0}, "partly_crystallised": false, "strongest_bragg_peak_of_the_cations": 0.151, "closest_pair_across_without_hydrogen": {"atoms": "Se–Zn", "angstrom": 2.75}, "hydrogens_on_no_anion": 0, "oxygens_with_two_or_more_hydrogens": 0, "quench_ps": 15.9, "structure_from_learned_potential": {"lattice_angstrom": [[11.46, 0.0, 0.0], [-5.73, 9.924, 0.0], [0.0, 0.0, 26.403]], "sites_fractional": [["Mo", 0.1899, 0.682, 0.0635], ["Se", 0.8582, 0.3482, 0.9993], ["Se", 0.8538, 0.3463, 0.123], ["Mo", 0.3557, 0.0143, 0.0618], ["Se", 0.0253, 0.6817, 0.9995], ["Se", 0.0215, 0.6802, 0.1251], ["Mo", 0.1886, 0.1798, 0.062], ["Se", 0.8586, 0.8476, 0.999], ["Se", 0.8557, 0.8477, 0.1247], ["Mo", 0.3557, 0.5134, 0.0629], ["Se", 0.0236, 0.1818, 0.9991], ["Se", 0.0219, 0.179, 0.1248], ["Mo", 0.522, 0.8498, 0.0615], ["Se", 0.1892, 0.5155, 0.0009], ["Se", 0.191, 0.514, 0.1265], ["Mo", 0.5237, 0.3469, 0.0614], ["Se", 0.1881, 0.0135, 0.9993], ["Se", 0.1897, 0.0144, 0.1247], ["Mo", 0.692, 0.6821, 0.0612], ["Se", 0.3558, 0.3476, 0.9994], ["Se", 0.3575, 0.3461, 0.1241], ["Mo", 0.8567, 0.0143, 0.0616], ["Se", 0.5221, 0.6807, 0.0004], ["Se", 0.5255, 0.6844, 0.1233], ["Mo", 0.6885, 0.1803, 0.0611], ["Se", 0.3538, 0.847, 0.9995], ["Se", 0.3574, 0.8499, 0.1254], ["Mo", 0.857, 0.5151, 0.0615], ["Se", 0.5226, 0.1806, 0.9985], ["Se", 0.5225, 0.1798, 0.1238], ["Mo", 0.0233, 0.8474, 0.0624], ["Se", 0.6906, 0.5144, 0.9983], ["Se", 0.6897, 0.5159, 0.1236], ["Mo", 0.0235, 0.3467, 0.0628], ["Se", 0.6892, 0.0146, 0.9989], ["Se", 0.6888, 0.0145, 0.1238], ["Zn", 0.3491, 0.4871, 0.3967], ["O", 0.4159, 0.8465, 0.4378], ["Zn", 0.2722, 0.0728, 0.4854], ["O", 0.5722, 0.7406, 0.531], ["Zn", 0.8969, 0.474, 0.82], ["Zn", 0.2629, 0.8043, 0.4863], ["La", 0.7915, 0.7428, 0.8304], ["O", 0.4962, 0.0222, 0.2658], ["O", 0.2709, 0.9842, 0.7805], ["Zn", 0.631, 0.1546, 0.7437], ["O", 0.8797, 0.6367, 0.2527], ["La", 0.2365, 0.9747, 0.6024], ["O", 0.321, 0.7413, 0.8875], ["O", 0.9305, 0.4224, 0.2392], ["Zn", 0.9401, 0.6697, 0.7442], ["Zn", 0.754, 0.9986, 0.8308], ["La", 0.5581, 0.3535, 0.847], ["O", 0.6787, 0.3533, 0.3175], ["Zn", 0.8156, 0.2308, 0.4723], ["O", 0.5748, 0.091, 0.3794], ["O", 0.9544, 0.1173, 0.6613], ["O", 0.4506, 0.5508, 0.2255], ["Zn", 0.4379, 0.7104, 0.4786], ["O", 0.2543, 0.433, 0.8871], ["O", 0.6001, 0.5651, 0.8684], ["O", 0.1429, 0.3388, 0.5636], ["Zn", 0.0959, 0.7432, 0.3706], ["O", 0.7544, 0.311, 0.8566], ["O", 0.6288, 0.2429, 0.4908], ["O", 0.1632, 0.3639, 0.2693], ["O", 0.019, 0.5682, 0.3363], ["O", 0.0292, 0.861, 0.3404], ["Zn", 0.6812, 0.9326, 0.5418], ["O", 0.8359, 0.0988, 0.2401], ["O", 0.4675, 0.1679, 0.5972], ["O", 0.8403, 0.5374, 0.6924], ["O", 0.2841, 0.794, 0.6069], ["Zn", 0.8701, 0.0169, 0.4442], ["Zn", 0.911, 0.4115, 0.6939], ["O", 0.8717, 0.7992, 0.7422], ["Zn", 0.6016, 0.9714, 0.4272], ["O", 0.2782, 0.0564, 0.4152], ["Zn", 0.0545, 0.6463, 0.2594], ["Zn", 0.2087, 0.9647, 0.2967], ["O", 0.3185, 0.3624, 0.4558], ["Zn", 0.3809, 0.9711, 0.3927], ["O", 0.3513, 0.1518, 0.8843], ["O", 0.5346, 0.3606, 0.4096], ["La", 0.2258, 0.5702, 0.5928], ["Zn", 0.0828, 0.9962, 0.3934], ["O", 0.6182, 0.818, 0.8094], ["O", 0.7835, 0.5465, 0.7951], ["O", 0.7298, 0.0392, 0.4801], ["O", 0.9839, 0.4126, 0.7624], ["O", 0.2729, 0.8589, 0.3381], ["O", 0.5459, 0.6109, 0.7391], ["O", 0.1206, 0.868, 0.6781], ["Zn", 0.6134, 0.1785, 0.6369], ["O", 0.7532, 0.72, 0.6272], ["O", 0.246, 0.1831, 0.6452], ["Zn", 0.5067, 0.2062, 0.2799], ["Zn", 0.2464, 0.8507, 0.7282], ["O", 0.6837, 0.6527, 0.3317], ["Zn", 0.9716, 0.2769, 0.2606], ["O", 0.1901, 0.1351, 0.5306], ["O", 0.2379, 0.4196, 0.7115], ["O", 0.5841, 0.282, 0.7659], ["O", 0.8309, 0.3613, 0.4186], ["O", 0.9932, 0.22, 0.4511], ["La", 0.1841, 0.8129, 0.8464], ["Zn", 0.3717, 0.8074, 0.2934], ["Zn", 0.3342, 0.4395, 0.779], ["Zn", 0.5942, 0.4558, 0.3456], ["O", 0.1619, 0.8427, 0.2393], ["Zn", 0.5481, 0.3638, 0.6107], ["O", 0.7246, 0.8865, 0.8937], ["O", 0.7325, 0.4081, 0.5957], ["O", 0.5853, 0.3326, 0.2223], ["Zn", 0.1817, 0.568, 0.7504], ["O", 0.3401, 0.9736, 0.5192], ["Zn", 0.3349, 0.2481, 0.4012], ["O", 0.1068, 0.6917, 0.7669], ["Zn", 0.4245, 0.5031, 0.6832], ["Zn", 0.7647, 0.4083, 0.5238], ["O", 0.4326, 0.6325, 0.6333], ["O", 0.3465, 0.7505, 0.7205], ["La", 0.0536, 0.503, 0.45], ["La", 0.4802, 0.6839, 0.8784], ["Zn", 0.5028, 0.4288, 0.2122], ["Zn", 0.2556, 0.2775, 0.3023], ["O", 0.0148, 0.4706, 0.6308], ["Zn", 0.043, 0.9455, 0.7209], ["Zn", 0.9535, 0.7483, 0.485], ["O", 0.0211, 0.8818, 0.8523], ["Zn", 0.7057, 0.735, 0.7022], ["O", 0.9032, 0.2474, 0.3317], ["O", 0.2328, 0.6396, 0.2619], ["O", 0.0373, 0.5777, 0.8659], ["O", 0.5288, 0.7918, 0.3123], ["O", 0.3617, 0.3012, 0.7988], ["Zn", 0.278, 0.2888, 0.5853], ["O", 0.4135, 0.4456, 0.3323], ["Zn", 0.836, 0.9244, 0.6287], ["Zn", 0.1526, 0.2748, 0.4946], ["Zn", 0.0397, 0.2578, 0.3789], ["Zn", 0.1806, 0.5467, 0.8704], ["Zn", 0.8086, 0.0785, 0.707], ["Zn", 0.6677, 0.4565, 0.7293], ["Zn", 0.8655, 0.729, 0.3088], ["O", 0.7909, 0.5836, 0.5026], ["O", 0.7429, 0.9467, 0.3859], ["O", 0.9714, 0.9263, 0.4562], ["O", 0.4675, 0.4425, 0.5663], ["Zn", 0.5087, 0.6191, 0.2926], ["O", 0.9477, 0.1312, 0.8383], ["La", 0.901, 0.6268, 0.6113], ["O", 0.7723, 0.2256, 0.6759], ["Zn", 0.855, 0.3899, 0.3461], ["O", 0.1243, 0.119, 0.7477], ["Zn", 0.1571, 0.5132, 0.3185], ["Zn", 0.7613, 0.4494, 0.251], ["Zn", 0.5763, 0.6415, 0.5917], ["O", 0.4857, 0.0538, 0.6934], ["O", 0.3142, 0.5831, 0.8041], ["Zn", 0.5282, 0.1015, 0.5382], ["La", 0.3655, 0.1758, 0.7245], ["O", 0.6377, 0.0511, 0.5838], ["O", 0.0265, 0.8292, 0.5542], ["La", 0.6935, 0.0401, 0.3139], ["O", 0.3234, 0.155, 0.2924], ["Zn", 0.9368, 0.2534, 0.7964], ["La", 0.1465, 0.1139, 0.8359], ["O", 0.8712, 0.0096, 0.5635], ["Zn", 0.2695, 0.5166, 0.2232], ["Zn", 0.1339, 0.232, 0.6886], ["O", 0.0898, 0.729, 0.4451], ["O", 0.1527, 0.1805, 0.3658], ["O", 0.7526, 0.1062, 0.7722], ["Zn", 0.0028, 0.98, 0.532], ["O", 0.2497, 0.6288, 0.5032], ["Zn", 0.6286, 0.758, 0.3751], ["O", 0.1734, 0.4607, 0.3849], ["O", 0.6968, 0.8971, 0.6798], ["O", 0.5102, 0.6381, 0.4265], ["O", 0.9211, 0.3789, 0.5211], ["La", 0.4855, 0.8665, 0.6497], ["Zn", 0.4766, 0.7321, 0.761], ["La", 0.558, 0.5007, 0.483], ["La", 0.9075, 0.242, 0.594], ["O", 0.5191, 0.3988, 0.6801], ["Zn", 0.6285, 0.2609, 0.4157], ["H", 0.9284, 0.4168, 0.2025], ["H", 0.1091, 0.857, 0.2143], ["H", 0.486, 0.0141, 0.2295], ["H", 0.8304, 0.0743, 0.205], ["H", 0.7822, 0.9334, 0.9218], ["H", 0.2264, 0.3914, 0.9197], ["H", 0.7938, 0.3081, 0.8884], ["H", 0.353, 0.1254, 0.9187]]}, "structure_after_r2scan": {"lattice_angstrom": [[11.46, 0.0, 0.0], [-5.73, 9.924, 0.0], [0.0, 0.0, 26.403]], "sites_fractional": [["Mo", 0.2219, 0.6987, 0.0609], ["Se", 0.8899, 0.3644, 0.9958], ["Se", 0.8865, 0.3625, 0.1203], ["Mo", 0.3879, 0.0304, 0.0598], ["Se", 0.0574, 0.6987, 0.9964], ["Se", 0.053, 0.6954, 0.1233], ["Mo", 0.2202, 0.1958, 0.0597], ["Se", 0.8898, 0.8632, 0.9968], ["Se", 0.887, 0.8635, 0.123], ["Mo", 0.3886, 0.5306, 0.0606], ["Se", 0.0546, 0.1964, 0.9964], ["Se", 0.0535, 0.1957, 0.1227], ["Mo", 0.5535, 0.8646, 0.0592], ["Se", 0.2227, 0.5337, 0.9981], ["Se", 0.2219, 0.5297, 0.124], ["Mo", 0.556, 0.3638, 0.059], ["Se", 0.2192, 0.0286, 0.9973], ["Se", 0.2216, 0.0303, 0.1232], ["Mo", 0.7224, 0.6972, 0.0593], ["Se", 0.3875, 0.3637, 0.9966], ["Se", 0.3888, 0.362, 0.1217], ["Mo", 0.8873, 0.0299, 0.0593], ["Se", 0.5545, 0.6967, 0.9977], ["Se", 0.557, 0.6999, 0.1223], ["Mo", 0.7203, 0.1967, 0.0584], ["Se", 0.3857, 0.8632, 0.9964], ["Se", 0.3892, 0.8658, 0.1235], ["Mo", 0.8891, 0.5316, 0.0587], ["Se", 0.5535, 0.1965, 0.9956], ["Se", 0.5555, 0.1971, 0.122], ["Mo", 0.0545, 0.8628, 0.0606], ["Se", 0.7224, 0.5309, 0.9955], ["Se", 0.7224, 0.5308, 0.122], ["Mo", 0.0557, 0.3632, 0.0597], ["Se", 0.7203, 0.0306, 0.9961], ["Se", 0.7197, 0.0306, 0.1217], ["Zn", 0.3465, 0.4883, 0.3961], ["O", 0.4139, 0.8477, 0.4374], ["Zn", 0.2636, 0.0692, 0.486], ["O", 0.5706, 0.7366, 0.5297], ["Zn", 0.8778, 0.4554, 0.8216], ["Zn", 0.2618, 0.806, 0.4865], ["La", 0.777, 0.7296, 0.8328], ["O", 0.5008, 0.0303, 0.2664], ["O", 0.2216, 0.9596, 0.7727], ["Zn", 0.6176, 0.1445, 0.743], ["O", 0.8783, 0.6434, 0.2496], ["La", 0.2317, 0.9704, 0.6026], ["O", 0.3008, 0.7261, 0.892], ["O", 0.9289, 0.4257, 0.2385], ["Zn", 0.9221, 0.6518, 0.7485], ["Zn", 0.7372, 0.9838, 0.8318], ["La", 0.5434, 0.3403, 0.8472], ["O", 0.6776, 0.3596, 0.3163], ["Zn", 0.814, 0.2342, 0.4734], ["O", 0.574, 0.0946, 0.3805], ["O", 0.9413, 0.1179, 0.6611], ["O", 0.456, 0.56, 0.224], ["Zn", 0.4345, 0.7104, 0.4784], ["O", 0.2268, 0.4125, 0.8886], ["O", 0.5826, 0.5516, 0.8721], ["O", 0.1364, 0.3348, 0.5656], ["Zn", 0.095, 0.7486, 0.3705], ["O", 0.7378, 0.2966, 0.8602], ["O", 0.634, 0.244, 0.4921], ["O", 0.1631, 0.3681, 0.2684], ["O", 0.0154, 0.5746, 0.334], ["O", 0.0293, 0.8661, 0.339], ["Zn", 0.6749, 0.9286, 0.5428], ["O", 0.8406, 0.0989, 0.2421], ["O", 0.4635, 0.1702, 0.5968], ["O", 0.8243, 0.5241, 0.6958], ["O", 0.28, 0.7919, 0.6081], ["Zn", 0.8689, 0.0204, 0.4464], ["Zn", 0.8977, 0.4009, 0.696], ["O", 0.8626, 0.7879, 0.7462], ["Zn", 0.6001, 0.9753, 0.4293], ["O", 0.2744, 0.0574, 0.4154], ["Zn", 0.0539, 0.6523, 0.2595], ["Zn", 0.2093, 0.9701, 0.2956], ["O", 0.3127, 0.3646, 0.4556], ["Zn", 0.3795, 0.9746, 0.3934], ["O", 0.339, 0.1261, 0.8801], ["O", 0.5294, 0.3602, 0.4095], ["La", 0.2146, 0.5651, 0.5928], ["Zn", 0.079, 0.998, 0.3934], ["O", 0.5999, 0.8031, 0.8127], ["O", 0.7647, 0.5312, 0.7984], ["O", 0.7283, 0.0415, 0.4821], ["O", 0.9674, 0.3967, 0.7651], ["O", 0.2722, 0.8647, 0.3375], ["O", 0.5331, 0.6008, 0.7403], ["O", 0.0949, 0.8438, 0.6738], ["Zn", 0.597, 0.1665, 0.6384], ["O", 0.7441, 0.7177, 0.6295], ["O", 0.2342, 0.1752, 0.646], ["Zn", 0.5085, 0.2108, 0.2797], ["Zn", 0.2245, 0.8275, 0.7227], ["O", 0.6844, 0.6566, 0.3315], ["Zn", 0.9711, 0.2802, 0.2612], ["O", 0.1847, 0.134, 0.5313], ["O", 0.2272, 0.4143, 0.7133], ["O", 0.569, 0.2701, 0.7661], ["O", 0.8297, 0.365, 0.4186], ["O", 0.9912, 0.2238, 0.4515], ["La", 0.1646, 0.7964, 0.844], ["Zn", 0.3741, 0.8117, 0.2961], ["Zn", 0.3259, 0.4325, 0.7793], ["Zn", 0.5918, 0.4593, 0.3468], ["O", 0.1538, 0.8474, 0.2371], ["Zn", 0.5496, 0.3668, 0.6108], ["O", 0.7127, 0.8705, 0.8964], ["O", 0.7344, 0.4244, 0.5941], ["O", 0.5864, 0.3373, 0.2203], ["Zn", 0.1676, 0.5493, 0.7491], ["O", 0.3375, 0.9747, 0.5192], ["Zn", 0.3301, 0.2482, 0.4035], ["O", 0.0927, 0.6732, 0.7656], ["Zn", 0.4137, 0.4973, 0.6828], ["Zn", 0.7679, 0.4179, 0.5233], ["O", 0.4227, 0.627, 0.6331], ["O", 0.3344, 0.7386, 0.721], ["La", 0.0524, 0.5067, 0.4505], ["La", 0.4626, 0.6679, 0.8801], ["Zn", 0.5025, 0.4328, 0.2167], ["Zn", 0.2548, 0.2805, 0.3025], ["O", 0.0091, 0.463, 0.6347], ["Zn", 0.0448, 0.9291, 0.7273], ["Zn", 0.9496, 0.7489, 0.4843], ["O", 0.008, 0.8674, 0.8562], ["Zn", 0.6978, 0.7295, 0.7052], ["O", 0.9035, 0.2543, 0.3317], ["O", 0.2337, 0.6465, 0.262], ["O", 0.0198, 0.5655, 0.8666], ["O", 0.5313, 0.798, 0.3121], ["O", 0.3475, 0.2905, 0.7998], ["Zn", 0.2734, 0.2857, 0.5868], ["O", 0.4134, 0.4514, 0.3304], ["Zn", 0.8279, 0.9226, 0.631], ["Zn", 0.149, 0.2766, 0.4962], ["Zn", 0.0395, 0.2617, 0.3796], ["Zn", 0.1641, 0.5341, 0.8697], ["Zn", 0.7994, 0.0737, 0.7089], ["Zn", 0.6505, 0.4466, 0.7303], ["Zn", 0.866, 0.7332, 0.3076], ["O", 0.7836, 0.5825, 0.4937], ["O", 0.7419, 0.9501, 0.3873], ["O", 0.9706, 0.9294, 0.4566], ["O", 0.4619, 0.4402, 0.5665], ["Zn", 0.5131, 0.6269, 0.2926], ["O", 0.9303, 0.1148, 0.8411], ["La", 0.9005, 0.6362, 0.6183], ["O", 0.7547, 0.217, 0.6775], ["Zn", 0.8527, 0.3953, 0.3468], ["O", 0.1052, 0.1104, 0.7472], ["Zn", 0.1533, 0.5181, 0.3183], ["Zn", 0.7621, 0.4554, 0.251], ["Zn", 0.5686, 0.6384, 0.5924], ["O", 0.465, 0.0423, 0.6933], ["O", 0.3003, 0.5723, 0.8065], ["Zn", 0.5261, 0.1024, 0.5386], ["La", 0.3513, 0.1698, 0.7233], ["O", 0.6265, 0.0425, 0.5855], ["O", 0.0233, 0.8262, 0.5538], ["La", 0.6957, 0.0457, 0.3165], ["O", 0.3233, 0.1603, 0.2881], ["Zn", 0.921, 0.2378, 0.7987], ["La", 0.1307, 0.1012, 0.8341], ["O", 0.8641, 0.0045, 0.5649], ["Zn", 0.275, 0.5241, 0.2263], ["Zn", 0.1195, 0.2249, 0.6891], ["O", 0.0901, 0.7327, 0.4443], ["O", 0.1514, 0.1833, 0.3652], ["O", 0.7362, 0.0941, 0.7739], ["Zn", 0.9974, 0.9778, 0.5338], ["O", 0.2476, 0.6306, 0.5035], ["Zn", 0.6304, 0.7616, 0.3764], ["O", 0.1715, 0.4652, 0.3839], ["O", 0.6895, 0.8908, 0.683], ["O", 0.5067, 0.6399, 0.4255], ["O", 0.9236, 0.3854, 0.5216], ["La", 0.4789, 0.8593, 0.652], ["Zn", 0.4618, 0.7208, 0.7627], ["La", 0.5545, 0.5049, 0.484], ["La", 0.8991, 0.2399, 0.5951], ["O", 0.5057, 0.3911, 0.68], ["Zn", 0.627, 0.2649, 0.4178], ["H", 0.9278, 0.4198, 0.2019], ["H", 0.0816, 0.8499, 0.2192], ["H", 0.4905, 0.0196, 0.2301], ["H", 0.8392, 0.0691, 0.208], ["H", 0.7832, 0.9214, 0.9204], ["H", 0.1812, 0.3604, 0.9183], ["H", 0.7804, 0.294, 0.8914], ["H", 0.3459, 0.0896, 0.912]]}, "definitions": "The barrier for holes is the channel's valence edge less the insulator's, and that for electrons is the insulator's conduction edge less the channel's. By our own rule, the glass's valence edge passes over one filled level for every 20 anions, which in oxides usually puts it 0.2 to 0.7 eV under the highest, and with nitrogen can put it further. Its conduction edge passes over up to as many empty levels that are spread over fewer than ten atoms.", "run_times": ["r²SCAN and HSE06 on the channel in our DFT code, 2 runs (3 to 12 atoms): 10 to 58 s each on 16 vCPUs (AMD EPYC).", "melt, quench and vibrations of the glass with PET-MAD, 6 runs (126 atoms): 1,980 to 3,028 s each on 4 vCPUs (AMD EPYC).", "r²SCAN relaxation of the glass in our DFT code, 6 runs (126 atoms): 146 to 790 s each on 16 vCPUs (AMD EPYC).", "levels of the glass in our DFT code, once with HSE06 and twice with dielectric-dependent PBE0, 6 runs (126 atoms): 514 to 876 s each on 16 vCPUs (AMD EPYC).", "melt and quench of the film with PET-MAD, 16 runs (159 atoms): 1,170 to 3,720 s each on 4 vCPUs (AMD EPYC, Intel Xeon).", "relaxation of the sheet on the film with PET-MAD and D3, 16 runs (195 atoms): 300 to 738 s each on 4 vCPUs (AMD EPYC, Intel Xeon).", "r²SCAN+rVV10 relaxation of the stack in our DFT code, 16 runs (195 atoms): 84 to 333 s each on 16 vCPUs (AMD EPYC, Intel Xeon)."]}